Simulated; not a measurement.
{"formula": "Sr3ScIn4", "space_group": "P4/mmm", "property": "relaxed structure and formation energy", "method": {"name": "r²SCAN", "program": "dft", "known_error": "On alloys and other crystals with few anions or none in our tests, it missed measured formation enthalpies by 0.05 eV per atom and volumes by 1.5% on average. Its competing phases and elements may have used any of our builds. Put on one zero, their energies agreed within 0.13 meV per atom in nine of ten, but about one magnetic run in fifty ended in another state."}, "notes": ["A learned potential took the relaxation's first steps, and DFT finished it. No distortion of lower symmetry was looked for, except any that an order of spins or orbitals brings, so the crystal may be unstable against one.", "The hull is built from a list of measured and predicted phases of these elements, in the same method. Most of those were relaxed by a learned potential and then loosely by DFT, which in a few left the potential's cell as it was.", "In our tests the cohesive energies of 22 transition metals missed by 0.4 eV per atom on average, and a compound carries its elements' errors in proportion.", "The states at the Fermi level are averaged over about 0.1 eV.", "A label such as Sr1 counts that element's sites, in the structure's order.", "The formation energy is relative to fcc Sr (ferromagnetic in r²SCAN, unlike the real metal; the moments lower that metal by about 8 meV per Sr atom), hcp Sc (ferromagnetic in r²SCAN, unlike the real metal; the moments lower that metal by about 40 meV per Sc atom) and tetragonal In.", "Our list of phases has no other structure of this formula, so none was compared."], "values": {"formation_energy_eV_per_atom": -0.517, "energy_above_hull_meV_per_atom": 45, "cohesive_energy_eV_per_atom": 2.89, "band_gap_eV": 0.0, "states_at_fermi_level_per_eV_per_atom": 0.56, "unenhanced_sommerfeld_coefficient_mJ_per_K2_per_mol_of_atoms": 1.32, "density_g_per_cm3": 5.28, "volume_Å3_per_atom": 30.18, "magnetic_order": "none", "dimensions_of_bonding": 3, "is_polar": false, "nearest_neighbours_Å": {"Sc–In": 3.13, "Sr–In": 3.48}, "neighbours": {"Sr1": "8 In at 3.50 Å and 4 Sr at 3.83 Å", "Sr2": "8 In (4 at 3.48 and 4 at 3.52 Å), 1 Sc at 3.83 Å and 4 Sr at 3.83 Å", "Sc": "8 In at 3.13 Å, 2 Sr at 3.83 Å and 4 Sc at 3.83 Å", "In1": "8 Sr (4 at 3.48 and 4 at 3.50 Å)", "In2": "4 Sc at 3.13 Å, 1 In at 3.15 Å and 4 Sr at 3.52 Å"}, "lowest_mixture_of_other_formulas": [{"formula": "SrIn", "space_group": "Fdd2", "share_of_atoms": 0.75, "formation_energy_eV_per_atom": -0.564, "structure_is_from": "the Materials Project"}, {"formula": "ScIn", "space_group": "P4/mmm", "share_of_atoms": 0.25, "formation_energy_eV_per_atom": -0.556, "structure_is_from": "the Materials Project"}], "energy_above_that_mixture_meV_per_atom": 45}, "structure": {"cell": {"a": 3.831, "c": 16.453}, "sites": [["Sr", "1a", 0, 0, 0], ["Sr", "2g", 0, 0, 0.2675], ["Sc", "1b", 0, 0, 0.5], ["In", "2h", 0.5, 0.5, 0.1346], ["In", "2h", 0.5, 0.5, 0.4044]], "relaxed_in": "r²SCAN", "before_relaxation": {"source": "a calculated one from the Alexandria database", "space_group": "P4/mmm", "cell": {"a": 3.853, "c": 16.439}, "sites": [["Sr", "1a", 0, 0, 0], ["Sr", "2g", 0, 0, 0.2665], ["Sc", "1b", 0, 0, 0.5], ["In", "2h", 0.5, 0.5, 0.1331], ["In", "2h", 0.5, 0.5, 0.4027]]}}, "notes_on_the_results": {"notes": ["No lower state came from starting with parallel or opposed spins."]}, "run_times": {"relaxation_and_ground_state": ["The learned potential PET-MAD, first guess at the structure, which DFT may not use (8 atoms): 13 s on 4 vCPUs (AMD EPYC).", "r²SCAN single point, 8 runs (8 atoms): from 9 s (196 k-points, light settings) to 20 s (243 k-points, spin-polarised, light settings) on 4 vCPUs (AMD EPYC), summing to 1.8 min.", "r²SCAN single point, 3 runs (16 atoms, spin-polarised, light settings): from 10 s (98 k-points) to 13 s (128 k-points) on 16 vCPUs (AMD EPYC), summing to 34 s.", "r²SCAN relaxation (8 atoms, 196 k-points, 5 steps): 21 s on 4 vCPUs (AMD EPYC).", "r²SCAN single point with band energies (8 atoms, 200 k-points, bands at 111 k-points): 13 s on 16 vCPUs (AMD EPYC).", "Together these used 22 vCPU-minutes."]}}